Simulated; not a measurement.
{"material": "amorphous SiO₂/largely crystalline HfO₂ with an oxide layer of 50% Hg and 50% Sn", "family": "dipole layers between amorphous silica and largely crystalline hafnia", "design": {"dopant": "Hg", "codopant": "Sn", "share": 50}, "added_cations_1e14_per_cm2": {"Hg": 3.63, "Sn": 3.63}, "method": "Learned potentials made this structure. NEP89 quenched the two films, and PET-MAD relaxed them, and then, with every mass set to 25 u, melted the middle of the stack at 5000 K, held it at 3200 K for 4.5 ps, cooled it to 1400 K in 9 ps and then to 100 K, and relaxed it. r²SCAN at 500 eV (PAW, Γ point, dipole correction) then relaxed it for up to 12 steps, towards 0.12 eV/Å. Atoms tagged 0 stayed where the potentials put them, and those tagged 2 moved as one body. The undoped stacks' and crystalline oxides' values were calculated beforehand in the DFT code, with the same PAW files. A threshold shift is the vacuum step of a blank, which is the same stack with a layer of HfO₂, less this stack's.", "check_against_measurements": "This method missed its check: for six elements, differences between mean shifts were 0.32 V off, where 0.25 was allowed and predicting no change gives 0.44. That supports a large change's direction, and not its size. The other quantities are unchecked. No measured shift was compared for Hg. No measured shift was compared for Sn.", "limits": "There is no silicon channel, gate metal or fixed charge, and the layer was put at the interface by hand. The potentials have no explicit long-range electrostatics. PET-MAD's energies favour large dipoles more than r²SCAN's do, so it probably exaggerates differences between layers. The slab's free faces can set its gap. The melt's height is fixed by an assumed volume for each oxide, which the added thickness mostly repeats.", "note": "This is one small glass. Its step scatters from glass to glass by 0.6 to 1.2 V, depending on the layer, so only the mean of many is a prediction. A state's shares are as the DFT code divides it among the atoms, and another division would give other shares.", "zero_of_the_shifts": "The blank only adds HfO₂ to HfO₂, which should shift nothing, yet its vacuum step lies 0.26 ± 0.05 V from that of the stack with no layer, for an unknown cause. So the zero of these shifts is unsure by about that much, and those from the blank were mostly more negative than the measured ones.", "threshold_shift_of_all_cells_V": {"mean": -0.387, "standard_error": 0.074, "cells": 104, "mean_from_the_stack_with_no_layer": -0.126}, "r2SCAN": {"vacuum_step_hafnia_less_silica_eV": -1.535, "slab_gap_eV": 0.585, "highest_filled_state_shares": {"O": 0.93, "Si": 0.0, "Hf": 0.07, "Hg": 0.01, "Sn": 0.0}, "lowest_empty_state_shares": {"O": 0.53, "Si": 0.0, "Hf": 0.03, "Hg": 0.43, "Sn": 0.02}, "threshold_shift_V": 0.24, "largest_force_left_eV_per_angstrom": 0.157, "dopants": {"Hg": {"effective_coordination_number": 2.73, "oxygen_bond_angstrom": 2.17, "share_of_its_oxygens_on_Si": 0.09, "share_of_its_oxygens_on_Hf": 0.91}, "Sn": {"effective_coordination_number": 4.3, "oxygen_bond_angstrom": 1.981, "share_of_its_oxygens_on_Si": 0.4, "share_of_its_oxygens_on_Hf": 0.53}}, "Si_O_Si_bridges": 44, "oxygens_on_one_Si": 8, "O_O_bonds": 0}, "structure_from_the_learned_potentials": {"cell_angstrom": [10.5, 10.5, 29.0], "elements": "O O Si O O O O Si O O O Si O O O Si O Si Si O O O O O O O Si O Si Si O O O Si O O Si O Si O Si O O O O Si O O Si O Si O O O O Si O O Si O O Si Si O O Si Si O Si Si O O O O Hf O O O O O O O O O Hf Hf O Hf Hf O O Hf O Hf O O O Hf O Hf Hf O O O O O O Hf Hf O O O Hf Hf O O Hf O Hf O O Hf O O O Hf O O O O Hf Hf O Hf O O O Hf O O O O Hf Hf Hg O O Sn O O O O O Hg O O Sn Hg O O Hg Sn Sn O", "tags": "10001001100001100100101100100110101011111001100111110011100001001111001122121112221222121112211211212121222122111212121122221221111222112111212111111111111111111111", "positions_angstrom": [[6.396, 9.009, 9.859], [10.329, 9.98, 5.401], [3.38, 1.358, 6.104], [6.757, 5.049, 8.298], [0.862, 9.393, 9.794], [6.169, 8.656, 5.601], [4.841, 9.188, 7.783], [3.531, 9.043, 11.655], [3.877, 5.18, 12.858], [3.032, 5.545, 5.176], [8.821, 7.913, 5.477], [7.364, 7.682, 6.144], [7.902, 3.769, 6.329], [8.202, 7.198, 10.188], [3.357, 1.868, 10.391], [0.332, 0.782, 6.219], [10.494, 8.426, 7.509], [4.275, 2.034, 9.073], [10.331, 9.633, 8.598], [9.469, 2.91, 8.325], [9.248, 4.83, 10.31], [4.723, 3.605, 8.925], [6.065, 6.14, 13.349], [5.425, 0.874, 9.258], [10.488, 4.592, 6.621], [1.016, 7.548, 5.21], [10.172, 3.675, 9.641], [3.54, 8.05, 5.838], [9.413, 3.357, 6.764], [4.934, 6.194, 12.137], [10.021, 2.078, 13.234], [0.295, 0.471, 7.823], [0.223, 2.642, 10.764], [10.304, 8.426, 5.879], [5.423, 5.639, 10.654], [1.853, 0.997, 5.784], [0.57, 8.662, 11.214], [4.416, 7.734, 12.031], [3.623, 1.567, 11.971], [7.556, 3.24, 13.16], [0.723, 2.802, 12.335], [9.912, 2.078, 5.897], [6.963, 6.157, 5.841], [6.717, 3.356, 10.622], [0.938, 4.539, 9.082], [3.625, 4.202, 5.942], [1.872, 6.428, 7.341], [1.991, 8.683, 12.002], [7.736, 8.391, 9.231], [3.808, 9.354, 10.092], [5.952, 4.438, 9.648], [5.063, 2.273, 12.388], [3.558, 1.579, 7.711], [3.666, 2.724, 5.252], [4.83, 4.336, 18.267], [5.118, 9.768, 9.251], [3.833, 10.485, 12.376], [4.324, 0.111, 5.637], [2.386, 6.914, 5.858], [5.187, 4.408, 6.31], [7.48, 7.823, 7.744], [9.282, 6.3, 11.009], [4.714, 9.126, 6.182], [2.556, 3.998, 7.166], [9.902, 9.459, 11.936], [8.717, 2.638, 14.167], [6.694, 2.429, 12.004], [0.767, 4.362, 12.667], [6.7, 4.818, 6.687], [1.29, 4.928, 7.577], [0.197, 7.1, 10.915], [8.806, 9.61, 9.118], [6.375, 5.793, 23.76], [1.125, 8.547, 21.999], [3.061, 3.54, 17.642], [1.116, 5.819, 21.808], [8.113, 1.183, 14.671], [2.917, 9.842, 20.165], [5.351, 7.301, 18.8], [4.629, 8.549, 21.987], [4.627, 0.574, 21.802], [6.375, 0.543, 23.755], [7.26, 8.894, 13.298], [2.872, 5.794, 23.754], [9.878, 9.667, 22.297], [8.123, 1.83, 23.392], [4.528, 2.186, 16.907], [8.124, 7.079, 23.389], [8.84, 0.076, 16.499], [6.039, 4.201, 15.636], [2.521, 7.074, 20.042], [4.625, 1.832, 23.386], [4.624, 3.298, 21.997], [7.827, 1.075, 19.728], [8.094, 7.248, 18.639], [9.875, 8.232, 23.824], [2.962, 4.161, 15.722], [9.629, 3.064, 17.411], [6.373, 8.234, 23.811], [4.394, 5.844, 19.634], [4.624, 7.084, 23.381], [2.4, 8.727, 17.617], [6.372, 2.984, 23.821], [9.439, 2.186, 19.377], [1.121, 3.295, 21.996], [9.872, 5.79, 23.76], [8.131, 8.544, 21.999], [6.562, 8.808, 18.289], [9.87, 4.414, 22.289], [9.871, 2.982, 23.817], [10.306, 9.673, 20.17], [7.996, 4.34, 18.026], [8.056, 5.542, 19.614], [2.871, 4.415, 22.289], [8.142, 10.175, 18.465], [2.878, 8.234, 23.81], [1.386, 8.635, 19.37], [9.878, 0.542, 23.768], [9.392, 7.509, 17.017], [2.867, 4.394, 20.195], [2.872, 2.983, 23.816], [2.878, 9.666, 22.286], [8.13, 0.568, 21.811], [4.626, 5.819, 21.804], [0.278, 6.968, 18.603], [1.123, 1.83, 23.388], [2.879, 0.542, 23.753], [6.086, 1.972, 19.373], [5.025, 10.075, 17.884], [6.306, 9.887, 20.174], [6.236, 3.168, 17.323], [6.375, 4.415, 22.291], [8.121, 3.291, 21.997], [1.122, 7.081, 23.388], [10.386, 1.365, 16.796], [9.851, 4.803, 20.194], [8.122, 5.818, 21.808], [1.22, 5.455, 19.576], [2.934, 1.788, 18.88], [6.294, 4.928, 20.244], [1.12, 0.572, 21.808], [0.935, 3.892, 18.047], [6.381, 9.667, 22.286], [4.494, 0.577, 19.52], [1.261, 10.169, 15.108], [7.445, 1.002, 11.852], [9.254, 3.543, 15.376], [8.572, 10.35, 13.093], [0.742, 6.763, 15.894], [8.88, 6.188, 12.552], [7.628, 8.77, 16.523], [7.808, 1.859, 17.232], [4.064, 6.877, 15.42], [0.951, 1.368, 19.616], [2.804, 5.672, 18.031], [8.665, 6.507, 15.414], [2.571, 7.059, 16.644], [0.61, 5.437, 14.342], [10.245, 9.219, 17.192], [2.185, 2.061, 12.615], [3.495, 0.354, 16.174], [7.73, 7.108, 13.859], [4.497, 5.029, 14.769], [9.722, 9.739, 14.682]]}, "structure_after_r2SCAN": {"cell_angstrom": [10.5, 10.5, 29.0], "elements": "O O Si O O O O Si O O O Si O O O Si O Si Si O O O O O O O Si O Si Si O O O Si O O Si O Si O Si O O O O Si O O Si O Si O O O O Si O O Si O O Si Si O O Si Si O Si Si O O O O Hf O O O O O O O O O Hf Hf O Hf Hf O O Hf O Hf O O O Hf O Hf Hf O O O O O O Hf Hf O O O Hf Hf O O Hf O Hf O O Hf O O O Hf O O O O Hf Hf O Hf O O O Hf O O O O Hf Hf Hg O O Sn O O O O O Hg O O Sn Hg O O Hg Sn Sn O", "tags": "10001001100001100100101100100110101011111001100111110011100001001111001122121112221222121112211211212121222122111212121122221221111222112111212111111111111111111111", "positions_angstrom": [[6.374, 9.028, 9.855], [10.329, 9.98, 5.401], [3.38, 1.358, 6.104], [6.757, 5.049, 8.298], [0.841, 9.399, 9.812], [6.169, 8.656, 5.601], [4.841, 9.188, 7.783], [3.481, 9.131, 11.613], [3.67, 5.267, 12.574], [3.032, 5.545, 5.176], [8.821, 7.913, 5.477], [7.364, 7.682, 6.144], [7.902, 3.769, 6.329], [8.172, 7.22, 10.189], [3.328, 1.89, 10.369], [0.332, 0.782, 6.219], [10.494, 8.426, 7.509], [4.269, 2.046, 9.06], [10.331, 9.633, 8.598], [9.469, 2.91, 8.325], [9.242, 4.844, 10.259], [4.723, 3.605, 8.925], [5.894, 6.1, 13.159], [5.432, 0.905, 9.258], [10.488, 4.592, 6.621], [1.016, 7.548, 5.21], [10.172, 3.679, 9.612], [3.54, 8.05, 5.838], [9.413, 3.357, 6.764], [4.792, 6.253, 11.925], [10.043, 2.153, 13.224], [0.295, 0.471, 7.823], [0.194, 2.614, 10.724], [10.304, 8.426, 5.879], [5.365, 5.715, 10.499], [1.853, 0.997, 5.784], [0.534, 8.701, 11.235], [4.373, 7.815, 11.917], [3.597, 1.624, 11.946], [7.536, 3.307, 13.009], [0.712, 2.849, 12.265], [9.912, 2.078, 5.897], [6.963, 6.157, 5.841], [6.696, 3.406, 10.566], [0.949, 4.541, 9.087], [3.625, 4.202, 5.942], [1.872, 6.428, 7.341], [1.956, 8.752, 12.02], [7.715, 8.412, 9.217], [3.761, 9.471, 10.062], [5.929, 4.467, 9.593], [5.028, 2.348, 12.349], [3.558, 1.579, 7.711], [3.666, 2.724, 5.252], [4.459, 4.452, 17.908], [5.109, 9.802, 9.234], [3.792, 10.548, 12.384], [4.324, 0.111, 5.637], [2.386, 6.914, 5.858], [5.187, 4.408, 6.31], [7.48, 7.823, 7.744], [9.256, 6.301, 10.962], [4.714, 9.126, 6.182], [2.556, 3.998, 7.166], [9.888, 9.53, 11.976], [8.669, 2.713, 14.011], [6.641, 2.473, 11.912], [0.723, 4.422, 12.494], [6.7, 4.818, 6.687], [1.29, 4.928, 7.577], [0.156, 7.133, 10.978], [8.805, 9.615, 9.128], [5.978, 5.999, 23.429], [0.728, 8.753, 21.668], [2.658, 3.76, 17.315], [0.72, 6.025, 21.477], [8.043, 1.257, 14.505], [2.48, 10.099, 19.75], [5.056, 7.473, 18.484], [4.232, 8.755, 21.657], [4.23, 0.78, 21.472], [5.978, 0.749, 23.424], [7.102, 8.863, 13.088], [2.476, 6.0, 23.423], [9.481, 9.873, 21.966], [7.726, 2.036, 23.061], [4.002, 2.301, 16.333], [7.727, 7.284, 23.059], [8.573, 0.294, 16.396], [5.715, 4.209, 15.348], [2.062, 7.413, 19.619], [4.228, 2.037, 23.055], [4.227, 3.503, 21.666], [7.474, 1.325, 19.458], [7.823, 7.442, 18.296], [9.478, 8.437, 23.493], [2.6, 4.485, 15.427], [9.319, 3.318, 17.207], [5.976, 8.44, 23.48], [4.077, 6.008, 19.309], [4.228, 7.29, 23.05], [2.251, 9.088, 16.936], [5.976, 3.19, 23.49], [9.132, 2.378, 19.137], [0.724, 3.5, 21.666], [9.475, 5.996, 23.429], [7.734, 8.75, 21.668], [6.315, 8.965, 18.058], [9.473, 4.619, 21.959], [9.474, 3.188, 23.486], [9.913, 9.81, 19.873], [7.576, 4.465, 17.745], [7.672, 5.753, 19.293], [2.474, 4.621, 21.959], [7.862, 10.361, 18.295], [2.481, 8.439, 23.48], [0.882, 8.985, 18.894], [9.481, 0.747, 23.438], [9.155, 7.773, 16.663], [2.49, 4.648, 19.837], [2.475, 3.189, 23.486], [2.481, 9.872, 21.955], [7.733, 0.774, 21.481], [4.229, 6.024, 21.473], [-0.04, 7.183, 18.148], [0.726, 2.036, 23.058], [2.482, 0.748, 23.422], [5.699, 2.169, 19.023], [4.813, 10.302, 17.648], [5.942, 10.091, 19.874], [5.904, 3.288, 17.069], [5.978, 4.621, 21.96], [7.724, 3.496, 21.666], [0.725, 7.286, 23.057], [10.158, 1.598, 16.604], [9.47, 5.06, 19.82], [7.725, 6.024, 21.477], [0.868, 5.773, 19.28], [2.665, 2.013, 18.554], [5.904, 5.106, 19.9], [0.723, 0.778, 21.477], [0.608, 4.158, 17.736], [5.984, 9.872, 21.955], [4.162, 0.75, 19.332], [0.846, 10.544, 15.072], [7.358, 1.025, 11.764], [9.072, 3.699, 15.204], [8.396, 10.326, 12.984], [0.526, 7.099, 15.486], [8.809, 6.139, 12.502], [7.411, 9.032, 16.293], [7.512, 2.009, 17.006], [3.922, 7.015, 15.098], [0.69, 1.73, 19.404], [2.502, 5.922, 17.707], [8.321, 6.58, 15.318], [2.368, 7.201, 16.229], [0.495, 5.648, 14.038], [10.104, 9.499, 17.148], [2.167, 2.124, 12.612], [3.195, 0.395, 16.341], [7.537, 7.07, 13.647], [4.24, 5.123, 14.48], [9.451, 9.669, 14.674]]}, "run_times": ["melt and quench of 2 cells with the learned potential PET-MAD, 64 runs (164 atoms): 2,399 to 5,592 s each on 4 vCPUs (AMD EPYC, Intel Xeon).", "r²SCAN relaxation, 123 runs (164 atoms): 128 to 1,615 s each on 16 vCPUs (AMD EPYC, Intel Xeon).", "HSE06 single point, 4 runs (164 atoms): 412 to 1,012 s each on 16 vCPUs (AMD EPYC, Intel Xeon)."]}